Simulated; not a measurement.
{"what": "the Si 2p and O 1s XPS lines at a defect", "defect": "interstitial H", "place": "2.4 Å into the Si from interface 1, Si(001) under Si₄O₅N₂", "stack": "Si₄O₅N₂ on Si(001)", "series": ["XPS lines: interstitial H in a stack of Si₄O₅N₂ on Si(001), by its depth at interface 1, Si(001) under Si₄O₅N₂"], "model": "The clean cell has 236 atoms and is 11.5 × 11.5 Å in the plane. It repeats 18 Å of Si and 11 Å of amorphous Si₄O₅N₂, with no vacuum. In the plane the Si has r²SCAN's lattice constant (a = 5.444 Å). The film is one small, fully bonded network of about 2.4 g/cm³, which stands in for the glass. The channel's atoms with one, two and three bonds to O or N number 4, 4 and 1 at interface 1, and 4, 5 and 3 at interface 2. The cell is one of 48 networks that were annealed by switching bonds under a model of springs, with six H atoms on chosen sorts of site. The learned potential PET-MAD relaxed the lowest, and r²SCAN chose among eight for a low energy, a clean gap, a small field in the channel and a usual density. The cell was aged until 47 anneals and pushes with PET-MAD proposed nothing that r²SCAN put 0.01 eV lower. r²SCAN then relaxed its atoms and its period. A real interface has many local structures, and this is only one.", "method": "XPS binding energies by ΔSCF in VASP 6.6.1, with plane waves to 420 eV and PAW potentials, in the screened hybrid HSE06, the meta-GGA r²SCAN and the GGA PBEsol, each self-consistent. A binding energy is the total energy with one core electron taken from one atom, less the ground state's, with the atoms held. The valence electrons relax about the hole. The hole is spherical and has no spin, and the other core electrons are frozen, so there are no multiplets, spin–orbit splittings, satellites or widths. The structures were relaxed beforehand in our DFT code's HSE06. The runs have the one k-point (¼, ¼, ¼). The electron leaves the cell, and the hole's periodic images are removed by this study's own solution of Komsa and Pasquarello's model, with the layers' calculated optical permittivities. That leaves a lone hole at its nearest interface, with the thick layer on each side going on for ever, and with any layer of under 8.5 Å between them as it is. No layer has free carriers. The defect has the lowest form that a search found near its site, from starts that were built by rule or proposed by learned potentials. It's named as it was built, and its bonds show what it became. Only a few of the added and near atoms have a hole. Most near ones were picked for a bond to an added atom or for the largest change of their potential in our DFT code, so they aren't typical. Each charge has the spin that a search for lower electronic states found in our DFT code, and keeps it with the hole. Of the charges that stayed at the defect, those given are up to three that HSE06 has lowest as the Fermi level crosses the gap of Si, with the one at its top, and the neutral one of a bare O vacancy. None under −4 was tried, and those over +4 only for some impurities and added protons. The defect's own images are removed by that model too, with static permittivities, and its cell is lined up with the clean stack at the far atoms. The PAW files are H, N, O and Si_GW. VASP's warning from BRMIX comes once, as a charged cell's run starts from neutral atoms' densities, and is harmless there. Where mixing didn't settle, a run went on by direct minimisation, and any error from FEXCP is that first try's.", "known_errors": "Against measurements, this study's HSE06 values (r²SCAN's at metals) were off on average by 0.32 eV (28.4%) in 55 shifts of atoms at interfaces or defects (with the right sign in 50 of the 51 of 0.3 eV or more), 0.33 eV (12.1%) in 16 shifts between layers (with the right sign in 16 of the 16 of 0.3 eV or more) and 0.42 eV (42% of a typical shift of 1 eV) in 38 lines counted from another element's or from a metal's Fermi level. Our marks are 25% with nine right signs in ten for each of the first two groups, and 0.5 eV for the third. By those, the first misses. Without GeO₂'s values, whose miss led us to change Ge's PAW file, the first group was 0.29 eV (26.6%) off, and the first misses. 49 more measured values have no calculated one. A measured peak's assignment to a bonding is itself often inferred, and some were measured on another shell, as Ga's and Ge's 3d. Of the shifts in the first two groups, Si's 36 were 0.20 eV (10.8%) off; O's 12 were 0.50 eV (32.1%) off. As a test of the frozen core, HSE06's shifts between gas molecules were set against all-electron ΔSCF in PySCF: Si 2p was, on average over 5 shifts, 0.26 eV (12%) too large; O 1s was, on average over 15 shifts, 0.02 eV (1%) off. In r²SCAN, a cell of twice the area moved six shifts in three clean stacks by up to 0.04 eV (4% of a shift of 1 eV), and a 4 × 4 mesh of k-points by up to 0.01. A shift between two layers includes this model's interface dipole. Its error can only be judged from the band offsets, which have the functional's own error too. Over this study's defects the size checks average 0.02, 0.03 and 0.07 eV at charges 0, ±1 and ±2 (about 9, 3 and 6% of the initial-state changes), though far-reaching forms have none. At ±3 and ±4, where few have one, the correction for the defect's images averages 0.4 eV (25%). No higher charge has one, so those are the least sure. ", "notes": ["With the defect in charge −1, the stack's own bond Si112–H119 has broken.", "No value is given where the hole pulls an empty level under the filled ones, and draws electrons into it, which sudden photoemission need not do. That is so in r²SCAN and PBEsol for Si102 in charge +1."], "conventions": "A shift is positive where the binding energy is higher, and counts from a layer's mean line in the clean stack: Si 2p from that of the Si and O 1s from that of the amorphous Si₄O₅N₂. A mean line is that of the layer's regular inner atoms, with their mean initial state and the mean screening of up to three of them. A shift's initial-state part is that of the core's Kohn–Sham level in the ground state, and its final-state part is the rest, which comes from how the hole is screened. Each binding energy is calculated as a difference from the same line in a gas, and put on an absolute scale by the measured Si 2p at 107.3 eV in SiH₄ (as given in Ozaki, arXiv:1607.05544, 2016) and O 1s at 539.9 eV in H₂O (as given in Huang, J. Chem. Theory Comput., 20, 7990, 2024). A shift uses no measured value. The valence edge of Si is its bulk's, at the layer's middle in the clean stack, in each functional's own bands, and a crystal's includes spin–orbit coupling. Its distance from this cell's last filled level is our DFT code's, with r²SCAN's for PBEsol. A measurement from the Fermi level is higher by that level's height over the edge. An IAO charge is an atom's charge in our DFT code's intrinsic atomic orbitals, in HSE06, without the hole. Atoms keep their numbers in the clean stack. A depth counts from the plane that divides two layers, which an interface's own atoms can lie on either side of. Both interfaces are Si(001) under Si₄O₅N₂. Added atoms follow the last. A change is an atom's binding energy with the defect, less its own in the clean stack. Places in Å count from the defect's centre, with z across the layers. A size check is what a cell of twice the area, relaxed again, would add to a line's initial-state part, going by the potential at that atom in our DFT code's HSE06. The values don't include it.", "mean_lines_of_the_clean_stack": [{"line": "Si 2p", "layer": "Si", "inner_atoms": 81, "of_which_a_hole_counts_in_the_mean": 1, "shift_eV": "the zero", "Si 2p binding energy from the valence edge of Si, eV": {"HSE06": 99.16, "r²SCAN": 99.3, "PBEsol": 99.62}, "standard_deviation_of_their_initial_state_shifts_in_PBEsol_eV": 0.12, "slope_of_the_layer's_initial_state_shifts_along_z_in_PBEsol_eV_per_nm": 0.03, "part of the line that is screening by the other layers, in the continuum model, eV": 0.02}, {"line": "Si 2p", "layer": "amorphous Si₄O₅N₂", "inner_atoms": 14, "of_which_a_hole_counts_in_the_mean": 3, "shift_eV": {"HSE06": 3.64, "r²SCAN": 3.76, "PBEsol": 3.39}, "Si 2p binding energy from the valence edge of Si, eV": {"HSE06": 102.8, "r²SCAN": 103.06, "PBEsol": 103.01}, "standard_deviation_of_their_initial_state_shifts_in_PBEsol_eV": 0.24, "slope_of_the_layer's_initial_state_shifts_along_z_in_PBEsol_eV_per_nm": -0.26, "part of the line that is screening by the other layers, in the continuum model, eV": -0.2}, {"line": "O 1s", "layer": "amorphous Si₄O₅N₂", "inner_atoms": 17, "of_which_a_hole_counts_in_the_mean": 3, "shift_eV": "the zero", "O 1s binding energy from the valence edge of Si, eV": {"HSE06": 532.01, "r²SCAN": 532.35, "PBEsol": 532.5}, "standard_deviation_of_their_initial_state_shifts_in_PBEsol_eV": 0.14, "slope_of_the_layer's_initial_state_shifts_along_z_in_PBEsol_eV_per_nm": -0.26, "part of the line that is screening by the other layers, in the continuum model, eV": -0.19}], "the_same_atoms_in_the_clean_stack": [{"atom": "Si102", "place": "2.1 Å into the Si from interface 1", "bonds_angstrom": {"Si110": 2.379, "Si95": 2.38, "Si94": 2.399, "Si111": 2.409}, "iao_charge": -0.08, "Si 2p shift, eV": {"HSE06": 0.06, "r²SCAN": 0.05, "PBEsol": 0.04}, "parts_of_PBEsol's_shift_eV": {"initial_state": 0.03, "final_state": 0.01}}, {"atom": "Si112", "place": "1.0 Å into the Si from interface 1", "bonds_angstrom": {"H119": 1.5, "Si103": 2.318, "Si104": 2.342, "Si118": 2.35}, "iao_charge": -0.01, "Si 2p shift, eV": {"HSE06": -0.07, "r²SCAN": -0.05, "PBEsol": -0.11}, "parts_of_PBEsol's_shift_eV": {"initial_state": -0.39, "final_state": 0.28}}, {"atom": "O224", "place": "0.3 Å into the amorphous Si₄O₅N₂ from interface 1", "bonds_angstrom": {"Si169": 1.609, "Si110": 1.648}, "bond_angles_degrees": [150], "iao_charge": -0.91, "O 1s shift, eV": {"HSE06": -0.81, "r²SCAN": -0.83, "PBEsol": -0.81}, "parts_of_PBEsol's_shift_eV": {"initial_state": -0.04, "final_state": -0.77}}], "with_the_defect": [{"charge": "+1", "net_spin_moment_mu_B": 0, "Fermi levels at which our DFT code's HSE06 has it lowest of the charges that stayed at the defect, in eV over the valence edge of Si where that layer comes nearest, in a gap of 1.13 eV": [0.0], "place": "1.3 Å into the Si from interface 1", "new_bonds_angstrom": {"Si102–H237": 1.58, "Si110–H237": 1.64}, "broken_bonds_angstrom": {"Si102–Si110": 3.13}, "atoms_with_a_hole": [{"atom": "Si102", "which": "bonded to the added H", "place": "2.3 Å into the Si from interface 1", "bonds_angstrom": {"H237": 1.576, "Si95": 2.366, "Si94": 2.37, "Si111": 2.388}, "iao_charge": 0.16, "Si 2p shift, eV": {"HSE06": 1.21}, "change_eV": {"HSE06": 1.15}, "size_check_eV": -0.01}, {"atom": "Si112", "which": "4.6 Å from the defect's centre", "place": "0.9 Å into the Si from interface 1", "bonds_angstrom": {"H119": 1.501, "Si103": 2.316, "Si104": 2.344, "Si118": 2.357}, "iao_charge": -0.01, "Si 2p shift, eV": {"HSE06": 0.24, "r²SCAN": 0.24, "PBEsol": 0.15}, "parts_of_PBEsol's_shift_eV": {"initial_state": -0.12, "final_state": 0.27}, "change_eV": {"HSE06": 0.31, "r²SCAN": 0.3, "PBEsol": 0.25}, "parts_of_PBEsol's_change_eV": {"initial_state": 0.27, "final_state": -0.02}, "size_check_eV": -0.02}, {"atom": "O224", "which": "2.3 Å from the defect's centre", "place": "0.3 Å into the amorphous Si₄O₅N₂ from interface 1", "bonds_angstrom": {"Si110": 1.618, "Si169": 1.627}, "bond_angles_degrees": [151], "iao_charge": -0.89, "O 1s shift, eV": {"HSE06": -0.07, "r²SCAN": -0.13, "PBEsol": -0.21}, "parts_of_PBEsol's_shift_eV": {"initial_state": 0.65}, "change_eV": {"HSE06": 0.74, "r²SCAN": 0.7, "PBEsol": 0.61}, "parts_of_PBEsol's_change_eV": {"initial_state": 0.69, "final_state": -0.08}, "size_check_eV": 0.01}], "near_atoms_angstrom": {"H237": [0.0, 0.0, 0.0], "Si102": [1.2, 0.21, -1.0], "Si110": [-1.47, -0.58, 0.42], "O224": [-1.55, 0.49, 1.64], "Si95": [0.88, -1.67, -2.4], "Si111": [3.06, -0.56, 0.29], "O223": [0.56, 1.33, 2.86], "Si101": [-3.01, 0.05, -1.17], "Si94": [0.91, 2.23, -2.19], "Si109": [-1.16, -3.04, 0.43], "Si169": [-1.04, 1.04, 3.08], "Si105": [0.78, -3.48, -0.9], "O197": [3.5, -0.34, 1.84], "Si114": [2.8, -2.89, 0.15], "O207": [2.51, 2.78, 1.54], "Si160": [1.58, 2.6, 2.89], "O222": [-0.85, -3.66, 1.91], "Si112": [-1.09, 4.4, 0.39]}, "PBEsol's initial-state changes of the near atoms' lines, with no hole, eV": {"Si102 2p": 0.96, "Si110 2p": 1.0, "O224 1s": 0.69, "Si95 2p": 0.4, "Si111 2p": 0.38, "O223 1s": 0.41, "Si101 2p": 0.46, "Si94 2p": 0.38, "Si109 2p": 0.49, "Si169 2p": 0.46, "Si105 2p": 0.46, "O197 1s": 0.37, "Si114 2p": 0.37, "O207 1s": 0.27, "Si160 2p": 0.32, "O222 1s": 0.37}}, {"charge": "−1", "net_spin_moment_mu_B": 0, "place": "1.0 Å into the Si from interface 1", "new_bonds_angstrom": {"Si104–H119": 1.59, "Si112–H237": 1.49}, "broken_bonds_angstrom": {"Si94–Si104": 2.84, "Si112–H119": 2.81}, "atoms_with_a_hole": [{"atom": "Si102", "which": "2.9 Å from the defect's centre", "place": "2.1 Å into the Si from interface 1", "bonds_angstrom": {"Si95": 2.371, "Si110": 2.394, "Si111": 2.422, "Si94": 2.426}, "iao_charge": -0.07, "Si 2p shift, eV": {"HSE06": -0.44, "r²SCAN": -0.43, "PBEsol": -0.37}, "parts_of_PBEsol's_shift_eV": {"initial_state": -0.36, "final_state": -0.01}, "change_eV": {"HSE06": -0.5, "r²SCAN": -0.48, "PBEsol": -0.41}, "parts_of_PBEsol's_change_eV": {"initial_state": -0.39, "final_state": -0.02}, "size_check_eV": 0.02}, {"atom": "Si112", "which": "bonded to the added H", "place": "0.9 Å into the Si from interface 1", "bonds_angstrom": {"H237": 1.489, "Si104": 2.293, "Si103": 2.311, "Si118": 2.339}, "iao_charge": 0.01, "Si 2p shift, eV": {"HSE06": -0.65, "r²SCAN": -0.61, "PBEsol": -0.59}, "parts_of_PBEsol's_shift_eV": {"final_state": 0.27}, "change_eV": {"HSE06": -0.58, "r²SCAN": -0.56, "PBEsol": -0.48}, "parts_of_PBEsol's_change_eV": {"initial_state": -0.47, "final_state": -0.01}, "size_check_eV": -0.02}, {"atom": "O224", "which": "2.4 Å from the defect's centre", "place": "0.3 Å into the amorphous Si₄O₅N₂ from interface 1", "bonds_angstrom": {"Si169": 1.607, "Si110": 1.647}, "bond_angles_degrees": [153], "iao_charge": -0.91, "O 1s shift, eV": {"HSE06": -1.25, "r²SCAN": -1.25, "PBEsol": -1.17}, "parts_of_PBEsol's_shift_eV": {"initial_state": -0.39, "final_state": -0.78}, "change_eV": {"HSE06": -0.44, "r²SCAN": -0.42, "PBEsol": -0.36}, "parts_of_PBEsol's_change_eV": {"initial_state": -0.35, "final_state": -0.01}, "size_check_eV": -0.01}], "near_atoms_angstrom": {"H237": [0.0, 0.0, 0.0], "Si112": [-0.21, 1.47, 0.05], "O224": [-0.52, -1.9, 1.33], "Si110": [-0.2, -2.7, -0.07], "Si102": [1.82, -2.01, -1.16], "Si94": [1.8, 0.1, -2.36], "Si169": [-0.09, -1.25, 2.73], "Si118": [-0.08, 1.89, 2.34], "Si103": [-2.14, 1.75, -1.2], "Si104": [1.68, 2.45, -0.79], "O223": [1.51, -0.92, 2.58], "N129": [-0.7, 0.37, 3.1], "Si101": [-2.03, -2.18, -1.45], "Si91": [-2.08, -0.14, -2.63], "Si160": [2.51, 0.36, 2.54], "N139": [1.64, 1.87, 2.6], "O207": [3.44, 0.53, 1.2]}, "PBEsol's initial-state changes of the near atoms' lines, with no hole, eV": {"Si112 2p": -0.47, "O224 1s": -0.35, "Si110 2p": -0.31, "Si102 2p": -0.39, "Si94 2p": -0.8, "Si169 2p": -0.28, "Si118 2p": -0.3, "Si103 2p": -0.26, "Si104 2p": -0.57, "O223 1s": -0.27, "N129 1s": -0.34, "Si101 2p": -0.24, "Si91 2p": -0.32, "Si160 2p": -0.26, "N139 1s": -0.23, "O207 1s": -0.28}}], "agreement_of_the_functionals_on_the_changes": {"margin": 0.1, "all methods": {"on_each_atom's_sign": {"agree": 5, "disagree": 0}, "on_each_pair's_order": {"agree": 8, "disagree": 0, "too_close_to_tell": 2}}, "r²SCAN against HSE06": {"on_each_atom's_sign": {"agree": 5, "disagree": 0}, "on_each_pair's_order": {"agree": 8, "disagree": 0, "too_close_to_tell": 2}, "mean_difference": 0.002, "mean_absolute_difference_as_percent_of_the_mean_size": 4.3, "mean_absolute_difference_in_changes_between_atoms_as_percent_of_their_mean_size": 4.3}, "PBEsol against HSE06": {"on_each_atom's_sign": {"agree": 5, "disagree": 0}, "on_each_pair's_order": {"agree": 8, "disagree": 0, "too_close_to_tell": 2}, "mean_difference": 0.016, "mean_absolute_difference_as_percent_of_the_mean_size": 17.9, "mean_absolute_difference_in_changes_between_atoms_as_percent_of_their_mean_size": 17.7}}, "median minutes for one hole on 32 CPUs, with each functional starting from the last one's orbitals": {"PBEsol": 2.7, "r²SCAN": 3.7, "HSE06": 15.9}, "run_times": ["single points of the ground state in VASP, in PBEsol, then r²SCAN, then HSE06, 3 runs (236 to 237 atoms): 1,678 to 1,839 s each on 32 vCPUs (AMD EPYC, Intel Xeon).", "single points with a core hole in VASP, in PBEsol, then r²SCAN, then HSE06, 16 runs (236 to 237 atoms): 915 to 1,903 s each on 32 vCPUs (AMD EPYC, Intel Xeon)."]}